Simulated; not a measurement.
{"formula": "RbCu2I3", "space_group": "Cmcm", "property": "electronic permittivity and Born charges", "method": {"name": "HSE06 perturbation theory, with the ions held, on the structure from r²SCAN+rVV10", "program": "dft", "known_error": "In our tests of HSE06 on 19 crystals without moments, the electronic permittivity was typically 2% from the measured one, and at worst 35% too low."}, "notes": ["The indices and the reflectance, at normal incidence, hold well below the gap and above the vibrations, and the polarisability is by Clausius and Mossotti's relation. A single permittivity is a mean over directions, and the single index and the reflectance follow from the mean electronic permittivity. The principal indices are listed lowest first, and the birefringence is their spread.", "Tensors have x along a and y in the plane of a and b, and a Born tensor is that of the atom at its site's listed position, with a row for each direction of the field. An element's sites are numbered in the structure's order.", "The structure's stability wasn't tested in HSE06.", "The values leave out spin–orbit coupling.", "The remaining notes are on the crystal's structure and ground state.", "A real form can lie above another if it is made at high pressure or temperature. DFT can also misrank two forms, as r²SCAN puts rutile above anatase, and hcp Co above bcc.", "r²SCAN binds monovalent Cu in halides too weakly against divalent Cu and the metal, by 0.3 to 0.5 eV for each Cu atom in our tests against measurement. So it makes the real CuCl, CuBr and CuI unstable, and halides with less Cu too stable.", "r²SCAN+rVV10 puts Cu's and Ag's filled d levels too high, so such a compound's gap is typically 1 to 2 eV too narrow, and can close.", "With spin–orbit coupling a gap in r²SCAN+rVV10 is usually too narrow, so it needn't be nearer the real one than the gap without."], "caution": "Some of these results are doubtful; see the notes after them.", "values": {"electronic_permittivity": 3.93, "refractive_index": 1.98, "principal_refractive_indices": [1.974, 1.98, 1.993], "birefringence": 0.019, "reflectance_below_the_gap": 0.109, "electronic_polarisability_Å3_per_formula_unit": 23.4, "electronic_permittivity_tensor": [[3.97, 0, 0], [0, 3.9, 0], [0, 0, 3.92]], "born_charges_e": [{"site": "Rb", "mean": 1.37, "tensor": [[1.45, 0, 0], [0, 1.32, 0], [0, 0, 1.34]]}, {"site": "Cu", "mean": 0.91, "tensor": [[1.01, 0, 0], [0, 0.86, -0.11], [0, -0.05, 0.87]]}, {"site": "I1", "mean": -1.03, "tensor": [[-1.1, 0, 0], [0, -1.0, 0], [0, 0, -1.0]]}, {"site": "I2", "mean": -1.08, "tensor": [[-1.19, -0.4, 0], [-0.39, -1.01, 0], [0, 0, -1.04]]}]}, "structure": {"cell": {"a": 11.054, "b": 13.493, "c": 5.314}, "sites": [["Rb", "4c", 0, 0.1927, 0.25], ["Cu", "8e", 0.3377, 0, 0], ["I", "4c", 0, 0.612, 0.25], ["I", "8g", 0.2117, 0.8716, 0.25]], "relaxed_in": "r²SCAN+rVV10", "starting_structure": "a calculated one from the Materials Project"}, "ground_state": {"method": "r²SCAN+rVV10", "program": "dft", "energy_above_hull_meV_per_atom": 11, "magnetic_order": "none"}, "notes_on_the_results": {"notes": ["Those differ slightly, which adds to the error of any difference between the runs, and can by itself fail a check.", "The field's k-mesh was a little too coarse. So HSE06's response is corrected by two thirds of the change that r²SCAN shows from that mesh to a converged one, since HSE06's electronic permittivity changed by about that share in our tests. Uncorrected, the mean electronic permittivity is 3.85.", "The remaining notes are on the crystal's structure and ground state.", "Another structure of this formula, one from the Materials Project in space group Pnma, lies 6 meV per atom below the crystal."]}, "run_times": {"this_property": ["HSE06 single point (12 atoms, 12 k-points): 16 s on 16 vCPUs (AMD EPYC).", "HSE06 DFPT permittivity and Born charges with their ground state (12 atoms, 12 k-points): 18 min on 16 vCPUs (AMD EPYC).", "r²SCAN DFPT permittivity and Born charges with their ground state (12 atoms, 12 k-points): 3.4 min on 4 vCPUs (AMD EPYC).", "r²SCAN DFPT permittivity and Born charges with their ground state (12 atoms, 45 k-points, further k-points of its own for the field's response): 24 s on 16 vCPUs (AMD EPYC).", "Together these used 5.2 vCPU-hours."]}}